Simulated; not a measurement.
{"series": "Core levels after adsorption of compounds of Al on bare RuAl(110)", "what_changes": "the ligands", "about": "These values are gathered from the members' own records, and the series may have further members that aren't given here. A pair of members is compared in the methods that have both. The methods disagree on it if two put it in opposite orders, each by more than any stated margin, and it's otherwise too close to tell if one is within that margin. Signs are counted likewise. A percentage is null where the mean size is within the margin. Agreement between methods doesn't show that they're right.", "quantities": [{"quantity": "Al 2p3/2 binding energy from the Fermi level, in eV", "methods_and_checks": ["Plane-wave PAW DFT in VASP 6.6.1, as the difference of total energies with and without a core hole, corrected on a surface for the hole's periodic images. Each functional takes the same structure, which r²SCAN+rVV10 in our DFT code relaxed, mostly from a learned potential's proposal. Each element's binding energies are tied to one measured line, so the functionals' agreement on their size shows little, and it's their changes between members that test them. The runs have a frozen core, and on our test molecules r²SCAN's 2p shifts of Al, Si, P and S were on average 6 to 7% larger than all-electron PySCF's, by up to 0.6 eV, and some metals' were off by as large a share or more. A small shift whose initial- and final-state parts nearly cancel can be off by a larger one. A member with unlike atoms of an element gives the sort that its note names. Unless the quantity names an element, that atom can be of another element from one member to the next, as the one that binds comes first. Outside metals each face has its own zero, its vacuum level, so a change of binding energy between faces includes that of their potentials, and spectra wouldn't show it as it stands. Members can differ in their site and coverage, and their own records have the known errors."], "members": [{"member": "AlCl3", "note": "2p3/2 of Al in AlCl3, bonded to 3 Cl, and to 2 Ru and Al of the surface; its sort is unchecked against measurements", "r²SCAN": 73.93, "RPBE": 73.87, "PBEsol": 73.79}, {"member": "AlMeCl2", "note": "2p3/2 of Al in AlMeCl2, bonded to C and 2 Cl, and to 2 Ru and Al of the surface; its sort is unchecked against measurements", "r²SCAN": 73.22, "RPBE": 73.21, "PBEsol": 73.15}, {"member": "AlHMe2", "note": "2p3/2 of Al in AlHMe2, bonded to H and 2 C, and to 2 Ru of the surface; its own record has a doubt; its sort is unchecked against measurements", "r²SCAN": 71.8, "RPBE": 71.88, "PBEsol": 71.83}, {"member": "AlMe2Cl", "note": "2p3/2 of Al in AlMe2Cl, bonded to 2 C and Cl, and to 2 Ru and Al of the surface; its sort is unchecked against measurements", "r²SCAN": 72.94, "RPBE": 72.96, "PBEsol": 72.89}, {"member": "AlMe3", "note": "2p3/2 of Al in AlMe3, bonded to 3 C, and to 2 Ru and Al of the surface; its sort is unchecked against measurements", "r²SCAN": 72.75, "RPBE": 72.79, "PBEsol": 72.72}, {"member": "AlH3(NMe3)", "note": "2p3/2 of Al in AlH3(NMe3), bonded to 3 H and N, and to 2 Ru of the surface; its own record has a doubt; its sort is unchecked against measurements", "r²SCAN": 72.76, "RPBE": 72.81, "PBEsol": 72.71}, {"member": "AlMe2(OiPr)", "note": "2p3/2 of Al in AlMe2(OiPr), bonded to O and 2 C, and to 2 Ru of the surface; its sort is unchecked against measurements", "r²SCAN": 72.71, "RPBE": 72.75, "PBEsol": 72.67}, {"member": "AlEt3", "note": "2p3/2 of Al in AlEt3, bonded to 3 C, and to 2 Ru and Al of the surface; its sort is unchecked against measurements", "r²SCAN": 72.26, "RPBE": 72.31, "PBEsol": 72.26}, {"member": "Al(NMe2)3", "note": "2p3/2 of Al in Al(NMe2)3, bonded to 3 N, and to 2 Ru and Al of the surface; its sort is unchecked against measurements", "r²SCAN": 73.31, "RPBE": 73.34, "PBEsol": 73.25}], "agreement": {"margin": 0.1, "all methods": {"on_each_member's_sign": {"agree": 9, "disagree": 0}, "on_each_pair's_order": {"agree": 32, "disagree": 0, "too_close_to_tell": 4}}, "RPBE against r²SCAN": {"on_each_member's_sign": {"agree": 9, "disagree": 0}, "on_each_pair's_order": {"agree": 32, "disagree": 0, "too_close_to_tell": 4}, "mean_difference": 0.0267, "mean_absolute_difference_as_percent_of_the_mean_size": 0.1, "mean_absolute_difference_in_changes_between_members_as_percent_of_their_mean_size": 6.3}, "PBEsol against r²SCAN": {"on_each_member's_sign": {"agree": 9, "disagree": 0}, "on_each_pair's_order": {"agree": 32, "disagree": 0, "too_close_to_tell": 4}, "mean_difference": -0.0456, "mean_absolute_difference_as_percent_of_the_mean_size": 0.1, "mean_absolute_difference_in_changes_between_members_as_percent_of_their_mean_size": 7.5}}}, {"quantity": "shift of the named atom's line from the free molecule's, in eV", "methods_and_checks": ["Plane-wave PAW DFT in VASP 6.6.1, as the difference of total energies with and without a core hole, corrected on a surface for the hole's periodic images. Each functional takes the same structure, which r²SCAN+rVV10 in our DFT code relaxed, mostly from a learned potential's proposal. Each element's binding energies are tied to one measured line, so the functionals' agreement on their size shows little, and it's their changes between members that test them. The runs have a frozen core, and on our test molecules r²SCAN's 2p shifts of Al, Si, P and S were on average 6 to 7% larger than all-electron PySCF's, by up to 0.6 eV, and some metals' were off by as large a share or more. A small shift whose initial- and final-state parts nearly cancel can be off by a larger one. A member with unlike atoms of an element gives the sort that its note names. Unless the quantity names an element, that atom can be of another element from one member to the next, as the one that binds comes first. Outside metals each face has its own zero, its vacuum level, so a change of binding energy between faces includes that of their potentials, and spectra wouldn't show it as it stands. Members can differ in their site and coverage, and their own records have the known errors."], "members": [{"member": "AlCl3", "note": "2p3/2 of Al in AlCl3, bonded to 3 Cl, and to 2 Ru and Al of the surface; counted from free AlCl3's Al bonded to 3 Cl; its sort is unchecked against measurements", "r²SCAN": -3.97, "RPBE": -3.94, "PBEsol": -3.81}, {"member": "AlMeCl2", "note": "2p3/2 of Al in AlMeCl2, bonded to C and 2 Cl, and to 2 Ru and Al of the surface; counted from free AlMeCl2's Al bonded to C and 2 Cl; its sort is unchecked against measurements", "r²SCAN": -3.58, "RPBE": -3.57, "PBEsol": -3.44}, {"member": "AlHMe2", "note": "2p3/2 of Al in AlHMe2, bonded to H and 2 C, and to 2 Ru of the surface; counted from free AlHMe2's Al bonded to H and 2 C; its own record has a doubt; its sort is unchecked against measurements", "r²SCAN": -3.25, "RPBE": -3.29, "PBEsol": -3.15}, {"member": "AlMe2Cl", "note": "2p3/2 of Al in AlMe2Cl, bonded to 2 C and Cl, and to 2 Ru and Al of the surface; counted from free AlMe2Cl's Al bonded to 2 C and Cl; its sort is unchecked against measurements", "r²SCAN": -2.77, "RPBE": -2.8, "PBEsol": -2.68}, {"member": "AlMe3", "note": "2p3/2 of Al in AlMe3, bonded to 3 C, and to 2 Ru and Al of the surface; counted from free AlMe3's Al bonded to 3 C; its sort is unchecked against measurements", "r²SCAN": -1.85, "RPBE": -1.91, "PBEsol": -1.8}, {"member": "AlH3(NMe3)", "note": "2p3/2 of Al in AlH3(NMe3), bonded to 3 H and N, and to 2 Ru of the surface; counted from free AlH3(NMe3)'s Al bonded to 3 H and N; its own record has a doubt; its sort is unchecked against measurements", "r²SCAN": -0.97, "RPBE": -1.06, "PBEsol": -0.91}, {"member": "AlMe2(OiPr)", "note": "2p3/2 of Al in AlMe2(OiPr), bonded to O and 2 C, and to 2 Ru of the surface; counted from free AlMe2(OiPr)'s Al bonded to O and 2 C; its sort is unchecked against measurements", "r²SCAN": -1.98, "RPBE": -2.02, "PBEsol": -1.9}, {"member": "AlEt3", "note": "2p3/2 of Al in AlEt3, bonded to 3 C, and to 2 Ru and Al of the surface; counted from free AlEt3's Al bonded to 3 C; its sort is unchecked against measurements", "r²SCAN": -1.9, "RPBE": -1.95, "PBEsol": -1.82}, {"member": "Al(NMe2)3", "note": "2p3/2 of Al in Al(NMe2)3, bonded to 3 N, and to 2 Ru and Al of the surface; counted from free Al(NMe2)3's Al bonded to 3 N; its sort is unchecked against measurements", "r²SCAN": -0.62, "RPBE": -0.68, "PBEsol": -0.51}], "agreement": {"margin": 0.1, "all methods": {"on_each_member's_sign": {"agree": 9, "disagree": 0}, "on_each_pair's_order": {"agree": 33, "disagree": 0, "too_close_to_tell": 3}}, "RPBE against r²SCAN": {"on_each_member's_sign": {"agree": 9, "disagree": 0}, "on_each_pair's_order": {"agree": 34, "disagree": 0, "too_close_to_tell": 2}, "mean_difference": -0.0367, "mean_absolute_difference_as_percent_of_the_mean_size": 2.0, "mean_absolute_difference_in_changes_between_members_as_percent_of_their_mean_size": 3.1}, "PBEsol against r²SCAN": {"on_each_member's_sign": {"agree": 9, "disagree": 0}, "on_each_pair's_order": {"agree": 33, "disagree": 0, "too_close_to_tell": 3}, "mean_difference": 0.0967, "mean_absolute_difference_as_percent_of_the_mean_size": 4.2, "mean_absolute_difference_in_changes_between_members_as_percent_of_their_mean_size": 3.1}}}, {"quantity": "Cl 2p3/2 binding energy from the Fermi level, in eV", "methods_and_checks": ["Plane-wave PAW DFT in VASP 6.6.1, as the difference of total energies with and without a core hole, corrected on a surface for the hole's periodic images. Each functional takes the same structure, which r²SCAN+rVV10 in our DFT code relaxed, mostly from a learned potential's proposal. Each element's binding energies are tied to one measured line, so the functionals' agreement on their size shows little, and it's their changes between members that test them. The runs have a frozen core, and on our test molecules r²SCAN's 2p shifts of Al, Si, P and S were on average 6 to 7% larger than all-electron PySCF's, by up to 0.6 eV, and some metals' were off by as large a share or more. A small shift whose initial- and final-state parts nearly cancel can be off by a larger one. A member with unlike atoms of an element gives the sort that its note names. Unless the quantity names an element, that atom can be of another element from one member to the next, as the one that binds comes first. Outside metals each face has its own zero, its vacuum level, so a change of binding energy between faces includes that of their potentials, and spectra wouldn't show it as it stands. Members can differ in their site and coverage, and their own records have the known errors."], "members": [{"member": "AlCl3", "note": "2p3/2 of Cl in AlCl3, bonded to Al, and to Ru of the surface; its sort is unchecked against measurements", "r²SCAN": 198.86, "RPBE": 198.89, "PBEsol": 198.92}, {"member": "AlMeCl2", "note": "2p3/2 of Cl in AlMeCl2, bonded to Al, and to Ru of the surface; its sort is unchecked against measurements", "r²SCAN": 198.75, "RPBE": 198.79, "PBEsol": 198.81}, {"member": "AlMe2Cl", "note": "2p3/2 of Cl in AlMe2Cl, bonded to Al, and to Ru of the surface; its sort is unchecked against measurements", "r²SCAN": 198.73, "RPBE": 198.77, "PBEsol": 198.8}], "agreement": {"margin": 0.1, "all methods": {"on_each_member's_sign": {"agree": 3, "disagree": 0}, "on_each_pair's_order": {"agree": 1, "disagree": 0, "too_close_to_tell": 2}}, "RPBE against r²SCAN": {"on_each_member's_sign": {"agree": 3, "disagree": 0}, "on_each_pair's_order": {"agree": 1, "disagree": 0, "too_close_to_tell": 2}, "mean_difference": 0.0367, "mean_absolute_difference_as_percent_of_the_mean_size": 0.0, "mean_absolute_difference_in_changes_between_members_as_percent_of_their_mean_size": null}, "PBEsol against r²SCAN": {"on_each_member's_sign": {"agree": 3, "disagree": 0}, "on_each_pair's_order": {"agree": 2, "disagree": 0, "too_close_to_tell": 1}, "mean_difference": 0.0633, "mean_absolute_difference_as_percent_of_the_mean_size": 0.0, "mean_absolute_difference_in_changes_between_members_as_percent_of_their_mean_size": null}}}, {"quantity": "shift from the substrate's own line, of a surface atom that the species has changed, in eV", "methods_and_checks": ["Plane-wave PAW DFT in VASP 6.6.1, as the difference of total energies with and without a core hole, corrected on a surface for the hole's periodic images. Each functional takes the same structure, which r²SCAN+rVV10 in our DFT code relaxed, mostly from a learned potential's proposal. Each element's binding energies are tied to one measured line, so the functionals' agreement on their size shows little, and it's their changes between members that test them. The runs have a frozen core, and on our test molecules r²SCAN's 2p shifts of Al, Si, P and S were on average 6 to 7% larger than all-electron PySCF's, by up to 0.6 eV, and some metals' were off by as large a share or more. A small shift whose initial- and final-state parts nearly cancel can be off by a larger one. A member with unlike atoms of an element gives the sort that its note names. Unless the quantity names an element, that atom can be of another element from one member to the next, as the one that binds comes first. Outside metals each face has its own zero, its vacuum level, so a change of binding energy between faces includes that of their potentials, and spectra wouldn't show it as it stands. Members can differ in their site and coverage, and their own records have the known errors."], "members": [{"member": "AlCl3", "note": "3d5/2 of surface Ru bonded to 6 Al and 4 Ru, and to Cl and Al of the species; its sort is unchecked against measurements", "r²SCAN": 0.14, "RPBE": 0.12, "PBEsol": 0.13}, {"member": "AlMeCl2", "note": "3d5/2 of surface Ru bonded to 6 Al and 4 Ru, and to Cl and Al of the species; its sort is unchecked against measurements", "r²SCAN": 0.14, "RPBE": 0.13, "PBEsol": 0.14}, {"member": "AlHMe2", "note": "3d5/2 of surface Ru bonded to H, 6 Al and 4 Ru, and to Al of the species; its own record has a doubt; its sort is unchecked against measurements", "r²SCAN": 0.29, "RPBE": 0.27, "PBEsol": 0.24}, {"member": "AlMe2Cl", "note": "3d5/2 of surface Ru bonded to 6 Al and 4 Ru, and to C and Al of the species; its sort is unchecked against measurements", "r²SCAN": 0.26, "RPBE": 0.23, "PBEsol": 0.23}, {"member": "AlMe3", "note": "3d5/2 of surface Ru bonded to 6 Al and 4 Ru, and to C and Al of the species; its sort is unchecked against measurements", "r²SCAN": 0.25, "RPBE": 0.22, "PBEsol": 0.22}, {"member": "AlH3(NMe3)", "note": "3d5/2 of surface Ru bonded to H, 6 Al and 4 Ru, and to Al of the species; its own record has a doubt; its sort is unchecked against measurements", "r²SCAN": 0.32, "RPBE": 0.29, "PBEsol": 0.26}, {"member": "AlMe2(OiPr)", "note": "3d5/2 of surface Ru bonded to 6 Al and 4 Ru, and to C and Al of the species; its sort is unchecked against measurements", "r²SCAN": 0.19, "RPBE": 0.18, "PBEsol": 0.17}, {"member": "AlEt3", "note": "3d5/2 of surface Ru bonded to 6 Al and 4 Ru, and to C and Al of the species; its sort is unchecked against measurements", "r²SCAN": 0.26, "RPBE": 0.24, "PBEsol": 0.23}, {"member": "Al(NMe2)3", "note": "3d5/2 of surface Ru bonded to 6 Al and 4 Ru, and to N and Al of the species; its sort is unchecked against measurements", "r²SCAN": 0.29, "RPBE": 0.26, "PBEsol": 0.27}], "agreement": {"margin": 0.1, "all methods": {"on_each_member's_sign": {"agree": 9, "disagree": 0}, "on_each_pair's_order": {"agree": 5, "disagree": 0, "too_close_to_tell": 31}}, "RPBE against r²SCAN": {"on_each_member's_sign": {"agree": 9, "disagree": 0}, "on_each_pair's_order": {"agree": 10, "disagree": 0, "too_close_to_tell": 26}, "mean_difference": -0.0222, "mean_absolute_difference_as_percent_of_the_mean_size": 9.3, "mean_absolute_difference_in_changes_between_members_as_percent_of_their_mean_size": null}, "PBEsol against r²SCAN": {"on_each_member's_sign": {"agree": 9, "disagree": 0}, "on_each_pair's_order": {"agree": 5, "disagree": 0, "too_close_to_tell": 31}, "mean_difference": -0.0278, "mean_absolute_difference_as_percent_of_the_mean_size": 11.7, "mean_absolute_difference_in_changes_between_members_as_percent_of_their_mean_size": null}}}, {"quantity": "C 1s binding energy from the Fermi level, in eV", "methods_and_checks": ["Plane-wave PAW DFT in VASP 6.6.1, as the difference of total energies with and without a core hole, corrected on a surface for the hole's periodic images. Each functional takes the same structure, which r²SCAN+rVV10 in our DFT code relaxed, mostly from a learned potential's proposal. Each element's binding energies are tied to one measured line, so the functionals' agreement on their size shows little, and it's their changes between members that test them. The runs have a frozen core, and on our test molecules r²SCAN's 2p shifts of Al, Si, P and S were on average 6 to 7% larger than all-electron PySCF's, by up to 0.6 eV, and some metals' were off by as large a share or more. A small shift whose initial- and final-state parts nearly cancel can be off by a larger one. A member with unlike atoms of an element gives the sort that its note names. Unless the quantity names an element, that atom can be of another element from one member to the next, as the one that binds comes first. Outside metals each face has its own zero, its vacuum level, so a change of binding energy between faces includes that of their potentials, and spectra wouldn't show it as it stands. Members can differ in their site and coverage, and their own records have the known errors."], "members": [{"member": "AlMeCl2", "note": "1s of C in AlMeCl2, bonded to 3 H and Al; its sort is unchecked against measurements", "r²SCAN": 282.96, "RPBE": 283.05, "PBEsol": 283.06}, {"member": "AlHMe2", "note": "1s of C in AlHMe2, bonded to 3 H and Al; its own record has a doubt; its sort is unchecked against measurements", "r²SCAN": 282.56, "RPBE": 282.66, "PBEsol": 282.67}, {"member": "AlMe2Cl", "note": "1s of C in AlMe2Cl, bonded to 3 H and Al, and to Ru of the surface; its sort is unchecked against measurements", "r²SCAN": 283.73, "RPBE": 283.81, "PBEsol": 283.85}, {"member": "AlMe3", "note": "1s of C in AlMe3, bonded to 3 H and Al, and to Ru of the surface; its sort is unchecked against measurements", "r²SCAN": 283.76, "RPBE": 283.84, "PBEsol": 283.89}, {"member": "AlH3(NMe3)", "note": "1s of C in AlH3(NMe3), bonded to 3 H and N; its own record has a doubt; its sort is unchecked against measurements. With a hole in every cell the work function is under 2 eV, so the species probably draws too many electrons.", "r²SCAN": 286.82, "RPBE": 286.77, "PBEsol": 286.69}, {"member": "AlMe2(OiPr)", "note": "1s of C in AlMe2(OiPr), bonded to 3 H and Al, and to Ru of the surface; its sort is unchecked against measurements", "r²SCAN": 283.66, "RPBE": 283.72, "PBEsol": 283.77}, {"member": "AlEt3", "note": "1s of C in AlEt3, bonded to 2 H, C and Al, and to Ru of the surface; the mean of 1 at 283.38 and 1 at 284.06 in r²SCAN; its sort is unchecked against measurements", "r²SCAN": 283.72, "RPBE": 283.79, "PBEsol": 283.88}, {"member": "Al(NMe2)3", "note": "1s of C in Al(NMe2)3, bonded to 3 H and N; its sort is unchecked against measurements", "r²SCAN": 285.47, "RPBE": 285.46, "PBEsol": 285.43}], "agreement": {"margin": 0.1, "all methods": {"on_each_member's_sign": {"agree": 8, "disagree": 0}, "on_each_pair's_order": {"agree": 22, "disagree": 0, "too_close_to_tell": 6}}, "RPBE against r²SCAN": {"on_each_member's_sign": {"agree": 8, "disagree": 0}, "on_each_pair's_order": {"agree": 22, "disagree": 0, "too_close_to_tell": 6}, "mean_difference": 0.0525, "mean_absolute_difference_as_percent_of_the_mean_size": 0.0, "mean_absolute_difference_in_changes_between_members_as_percent_of_their_mean_size": 3.8}, "PBEsol against r²SCAN": {"on_each_member's_sign": {"agree": 8, "disagree": 0}, "on_each_pair's_order": {"agree": 22, "disagree": 0, "too_close_to_tell": 6}, "mean_difference": 0.07, "mean_absolute_difference_as_percent_of_the_mean_size": 0.0, "mean_absolute_difference_in_changes_between_members_as_percent_of_their_mean_size": 6.9}}}, {"quantity": "N 1s binding energy from the Fermi level, in eV", "methods_and_checks": ["Plane-wave PAW DFT in VASP 6.6.1, as the difference of total energies with and without a core hole, corrected on a surface for the hole's periodic images. Each functional takes the same structure, which r²SCAN+rVV10 in our DFT code relaxed, mostly from a learned potential's proposal. Each element's binding energies are tied to one measured line, so the functionals' agreement on their size shows little, and it's their changes between members that test them. The runs have a frozen core, and on our test molecules r²SCAN's 2p shifts of Al, Si, P and S were on average 6 to 7% larger than all-electron PySCF's, by up to 0.6 eV, and some metals' were off by as large a share or more. A small shift whose initial- and final-state parts nearly cancel can be off by a larger one. A member with unlike atoms of an element gives the sort that its note names. Unless the quantity names an element, that atom can be of another element from one member to the next, as the one that binds comes first. Outside metals each face has its own zero, its vacuum level, so a change of binding energy between faces includes that of their potentials, and spectra wouldn't show it as it stands. Members can differ in their site and coverage, and their own records have the known errors."], "members": [{"member": "AlH3(NMe3)", "note": "1s of N in AlH3(NMe3), bonded to 3 C and Al; its own record has a doubt; its sort is unchecked against measurements. With a hole in every cell the work function is under 2 eV, so the species probably draws too many electrons.", "r²SCAN": 401.06, "RPBE": 401.08, "PBEsol": 401.12}, {"member": "Al(NMe2)3", "note": "1s of N in Al(NMe2)3, bonded to 2 C and Al, and to Ru of the surface; its sort is unchecked against measurements", "r²SCAN": 398.56, "RPBE": 398.6, "PBEsol": 398.77}], "agreement": {"margin": 0.1, "all methods": {"on_each_member's_sign": {"agree": 2, "disagree": 0}, "on_each_pair's_order": {"agree": 1, "disagree": 0}}, "RPBE against r²SCAN": {"on_each_member's_sign": {"agree": 2, "disagree": 0}, "on_each_pair's_order": {"agree": 1, "disagree": 0}, "mean_difference": 0.03, "mean_absolute_difference_as_percent_of_the_mean_size": 0.0, "mean_absolute_difference_in_changes_between_members_as_percent_of_their_mean_size": 0.8}, "PBEsol against r²SCAN": {"on_each_member's_sign": {"agree": 2, "disagree": 0}, "on_each_pair's_order": {"agree": 1, "disagree": 0}, "mean_difference": 0.135, "mean_absolute_difference_as_percent_of_the_mean_size": 0.0, "mean_absolute_difference_in_changes_between_members_as_percent_of_their_mean_size": 6.0}}}]}